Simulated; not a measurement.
{"formula": "K2Pb(OH)6", "space_group": "R-3", "property": "lattice thermal conductivity", "of": {"temperature_K": 600}, "method": {"name": "the phonons' Boltzmann equation with three-phonon, four-phonon and isotope scattering, and wave-like tunnelling between branches, on forces from r²SCAN", "program": "The DFT code, phono3py 4.13 and FourPhonon 1.3, with our own scripts for the force constants", "known_error": "In our tests near 300 K, some in PBEsol, crystals that were too anharmonic for this method or had imaginary modes came out at 0.3 to 4 times the measured value."}, "notes": ["The crystal is taken as perfectly ordered, and any mixing of its elements on one kind of site, as in a solid solution, would usually lower the conductivity, and greatly if their masses differ widely.", "Wavevectors q are in the reciprocal axes of the conventional cell.", "The vibrations are calculated without spin–orbit coupling, which can shift them with such heavy atoms.", "The remaining notes are on the crystal's structure and ground state.", "The gap in r²SCAN is typically 20 to 30% too narrow, by our tests."], "caution": "Some of these results are doubtful; see the notes after them.", "values": {"conductivity_W_per_m_K": null}, "structure": {"cell": {"a": 6.641, "c": 12.839}, "sites": [["K", "6c", 0, 0, 0.2875], ["Pb", "3a", 0, 0, 0], ["O", "18f", 0.0293, 0.4472, 0.762], ["H", "18f", 0.0018, 0.449, 0.1953]], "relaxed_in": "r²SCAN", "starting_structure": "a calculated one from the Materials Project"}, "ground_state": {"method": "r²SCAN", "program": "dft", "energy_above_hull_meV_per_atom": 0, "magnetic_order": "none"}, "notes_on_the_results": {"notes": ["The conductivity isn't settled, since in displacements as large as thermal motion's at 600 K the cubic forces are 30.5% of the harmonic ones, and we trust force constants of the lattice at rest only up to 30%. The fitted force constants give no imaginary phonon.", "The calculation gives its phonons a mean width of 29.5% of their frequencies, counting none as over 100%, which is too wide for the method, whose limit is 8%. That width may be the method's error, since the crystal has stiff bonds, with phonons up to 3515 cm⁻¹, and where such bonds swing, as in a molecular ion, this method can overstate four-phonon scattering. Without four-phonon scattering, whose calculated rates are unsure once they are so high, the mean width would be 6.6%. The solution itself came to 1.85 W/(m K), as a mean over directions. That and the figures below may be far off, and count as no values. In our tests, crystals that were too anharmonic mostly came out at 0.4 to 0.9 times their measured conductivities, but CuI at 4 times. The force constants were fitted to the forces in 92 randomly displaced supercells, with Born charges found by perturbation theory with r²SCAN.", "By direction, the solution came to 1.81 W/(m K) in the plane of a and b, and 1.95 along c.", "The heat capacity is 2.91 MJ/(m³ K). In displacements as large as classical thermal motion's, the cubic forces are 31% of the harmonic ones. The strongest bonds set that figure, which says little of a loosely held atom. Over all the modes, most of which carry little heat, the phonons' widths are on average 29.5% of their frequencies, and would be 6.6% without four-phonon scattering. Four-phonon collisions make 34% of the scattering of those that carry the heat.", "Half of the heat is carried by phonons below 42 cm⁻¹, and nine tenths below 203, in a spectrum that reaches 3515 and whose widest gap runs from 1098 to 3400. Half is carried by free paths of over 5.2 nm, in modes that hold 0.83% of the heat capacity. Half is carried by phonons that are faster than 2.2 km/s, and half by those that live longer than 2.2 ps. These medians follow whichever modes still carry the heat, so more scattering can raise them.", "By frequency, in steps of 50 cm⁻¹ from zero, the shares of the heat are 62, 21, 4, 2, 2, 1, 0 and 2%, with 5% above 400. By branch, counted from the lowest at each wavevector, the first 6 carry 25, 34, 24, 1, 1 and 1%, and the other 39 together 15%.", "These are the 8 modes with the largest shares of the heat on this mesh of 441 wavevectors, each with its number of equivalent wavevectors, its frequency, speed and lifetime, and their joint share: branch 2 at q = (1/7, 0, 0), ×6, 19 cm⁻¹, 2.9 km/s, 10 ps, 8.0%; branch 3 at q = (1/7, 0, 0), ×6, 31 cm⁻¹, 3.8 km/s, 5.2 ps, 7.3%; branch 1 at q = (1/7, 0, 0), ×6, 16 cm⁻¹, 2.5 km/s, 6.0 ps, 3.7%; branch 3 at q = (0, 0, 1/3), ×2, 33 cm⁻¹, 3.6 km/s, 6.1 ps, 3.1%; branch 2 at q = (1/7, 0, 1/3), ×6, 21 cm⁻¹, 2.2 km/s, 6.0 ps, 2.6%; branch 3 at q = (0, 1/7, 1/3), ×6, 44 cm⁻¹, 3.3 km/s, 2.5 ps, 2.5%; branch 2 at q = (2/7, 0, 0), ×6, 36 cm⁻¹, 2.7 km/s, 5.0 ps, 2.5%; branch 3 at q = (1/7, 0, 1/3), ×6, 49 cm⁻¹, 3.5 km/s, 2.1 ps, 2.2%. The modes nearest Γ also stand for the longer waves that the mesh misses, so their shares, and those of the lowest frequencies, depend on the mesh. The four-phonon rates are sampled at random, so the lifetime and share of a mode that is scattered mostly that way can be far off.", "It would be 20% higher without four-phonon scattering, the same with one isotope of each element, and the same by relaxation times, which treat every collision as resisting the flow. Tunnelling between modes gives 67% of it, or 1.2 W/(m K), which is left out of the shares of the heat above. Our own correction for the longest sound waves, which phono3py's mesh samples poorly, gives 5% of the conductivity. In grains of 100 nm, whose walls scatter every phonon, it is 1.80 W/(m K), or 97% as much. That includes 1.2 W/(m K) of tunnelling, which was calculated again with the walls' scattering added to the modes' widths. Of the heat in those grains, tunnelling aside, half is carried below 44 cm⁻¹ and nine tenths below 226, and the lowest three branches carry 80%. With tunnelling, the conductivity within such a grain is 1.76 W/(m K) along a, 1.76 along b and 1.88 along c. Tunnelling isn't calculated again for the mean values without four-phonon scattering and with one isotope of each element, but is held at 1.2 W/(m K).", "By the fitted force constants, the lowest optical mode at Γ is 98 cm⁻¹, moving the atoms mostly perpendicular to c, with 67% of its kinetic energy on K, 18% on O and 14% on Pb; and the lowest mode of the waves that double the cell, at q = (1/2, 0, 1/2), is 34 cm⁻¹, with 61% of its kinetic energy on Pb, 25% on O and 13% on K. Under 40 cm⁻¹ the fit can be off by tens of cm⁻¹, and can hide a weak instability. A mode can be low because its atoms are heavy, so these shares needn't show which atom is held most loosely.", "At 600 K its phonons are strongly damped. Heat then also shifts their frequencies, which is left out, and can change the value by a third or more. The widths and the four-phonon share may be too high, and the conductivity too low, since the crystal has stiff bonds, with phonons up to 3515 cm⁻¹, and where such bonds swing, as in a molecular ion, this method can overstate four-phonon scattering. Hydrogen's zero-point motion is large, and its effect on the force constants is left out. In our test, r²SCAN gave LiH 1.5 times its measured conductivity, and NaH 3 times a pressed pellet's.", "A separate calculation of its harmonic spectrum, by frozen waves, found no imaginary mode at its own wavevectors."]}, "run_times": {"this_property": ["Drawing of randomly displaced supercells: 2 s on 4 vCPUs (AMD EPYC).", "r²SCAN single point, 34 runs: from 8 s (60 atoms, 4 k-points) to 18 s (60 atoms, 6 k-points) on 4 vCPUs (AMD EPYC), summing to 7.8 min.", "r²SCAN single point, 62 runs: from 6 s (75 atoms, 6 k-points) to 22 s (60 atoms, 12 k-points) on 16 vCPUs, summing to 8.5 min.", "r²SCAN DFPT permittivity and Born charges with their ground state (15 atoms, 80 k-points, further k-points of its own for the field's response): 10 s on 16 vCPUs (AMD EPYC).", "phono3py and FourPhonon, phonon Boltzmann transport with three-phonon scattering and randomly sampled four-phonon processes, after a fit of force constants to given forces (15 atoms, 441 three-phonon q-points): 4.2 min on 16 vCPUs (AMD EPYC).", "Together these used 4.0 vCPU-hours."]}}